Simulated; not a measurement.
{"formula": "Ag2MgTiSe4", "space_group": "I-4", "property": "large polarons", "method": {"name": "r²SCAN+rVV10, by Fröhlich's model and Feynman's solution of it, from the band masses, the Born charges and the vibrations at Γ, with the response to a field in r²SCAN", "program": "dft", "known_error": "In our tests on six simple semiconductors and halides, the electrons' coupling lay within 20% of the value that follows from measurements in five (listed by Devreese, arXiv:cond-mat/0004497) and was half of it in CuCl (whose measured phonon we took from memory), and holes, edges of d or f bands and compounds of Pb, Bi or Po weren't tested."}, "notes": ["Spin–orbit coupling is left out. Where an edge is made of the levels of Se, other than s levels, it can change that carrier's mass severalfold, and the other values change with the mass.", "Masses are in electron masses, at the polar phonons' energy from each band edge, and α is the Fröhlich coupling. The model leaves out short-range forces, which can trap a carrier whatever its α.", "Here k is in the reciprocal vectors of the cell that is given.", "The remaining notes are on the crystal's structure and ground state.", "r²SCAN+rVV10 puts Cu's and Ag's filled d levels too high, so such a compound's gap is typically 0.6 to 1.1 eV too narrow, and can close."], "caution": "Some of these results are doubtful; see the notes after them.", "structure": {"cell": {"a": 5.984, "c": 11.459}, "sites": [["Ag", "2a", 0, 0, 0], ["Ag", "2c", 0, 0.5, 0.25], ["Mg", "2b", 0, 0, 0.5], ["Ti", "2d", 0, 0.5, 0.75], ["Se", "8g", 0.2267, 0.2622, 0.6303]], "relaxed_in": "r²SCAN+rVV10", "starting_structure": "a calculated one from the Alexandria database"}, "values": {"electron_frohlich_coupling": null, "electron_polaron_binding_meV": null, "electron_polaron_mass_m_e": null, "hole_frohlich_coupling": null, "hole_polaron_binding_meV": null, "hole_polaron_mass_m_e": null, "mean_longitudinal_polar_phonon_meV": null}, "ground_state": {"method": "r²SCAN+rVV10", "program": "dft", "energy_above_hull_meV_per_atom": 90, "magnetic_order": "none"}, "notes_on_the_results": {"notes": ["A polar vibration is so soft that the coupling depends on small errors in the forces. The lowest polar one lies at 22 cm⁻¹, and its kinetic energy is 63% Ag and 34% Se. Adding (2.5 meV)² to the square of each vibration's energy changes the coupling by more than our limit of 8%.", "ε∞ is 7.42 and ε₀ is 10.6, and 1/ε∞ − 1/ε₀, as a mean over directions, is 0.0403. The longitudinal polar modes that screen most lie between 9 and 43 meV. One mean stands for them only roughly. Of all this, only ε∞ counts as a value.", "Electrons, at the zone-boundary point k = (0, 0, 1): the conductivity mass is 1.2, and α uses ⟨√m⟩² = 1.2. Summed over the polar modes, α is 1.07, and with a mean phonon of 26 meV the length √(ħ/2mω) is 11.2 Å. The polaron is bound by 28.0 meV, and its mass is 1.4. None of these numbers for the electrons counts as a value, since they rest on that soft vibration, and since in r²SCAN+rVV10 another valley at Γ, or a flat stretch of the band, lies within 0.05 eV of their edge, and the model leaves that out.", "Holes, at a point near k = (0.47, 0.03, 0): the conductivity mass is 1.0, and α uses ⟨√m⟩² = 1.0. Summed over the polar modes, α is 0.99, and with a mean phonon of 26 meV the length √(ħ/2mω) is 12.1 Å. The polaron is bound by 25.9 meV, and its mass is 1.2. Another valley at the zone-boundary point k = (0.5, 0.5, 0), 0.13 eV further from the gap, is left out. None of these numbers for the holes counts as a value, since they rest on that soft vibration.", "With so narrow a calculated gap, ε∞ and a light band's mass can be far off, and the polarons' values with them."]}, "run_times": {"this_property": ["r²SCAN+rVV10 finite-difference Γ-point phonons with their ground state (8 atoms, 75 k-points): 77 s on 16 vCPUs (Intel Xeon).", "r²SCAN DFPT permittivity and Born charges with their ground state (8 atoms, 75 k-points, further k-points of its own for the field's response): 18 s on 16 vCPUs (Intel Xeon).", "r²SCAN+rVV10 single point with band energies, 8 runs (8 atoms, 4×4×4 k-mesh): from 9 s (bands at 5 k-points) to 24 s (bands at 49 k-points) on 4 vCPUs (Intel Xeon), summing to 2.0 min.", "r²SCAN+rVV10 single point with band energies (8 atoms, 4×4×4 k-mesh, bands at 393 k-points): 21 s on 16 vCPUs (AMD EPYC).", "Together these used 39 vCPU-minutes."]}}